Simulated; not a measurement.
{"formula": "Ba3Pa2As2O5", "space_group": "I4/mmm", "property": "effective masses", "method": {"name": "r²SCAN without spin–orbit coupling or phonons, as the bare bands' conductivity masses, averaged over each edge's carriers at 300 K", "program": "The DFT code and BoltzTraP2 26.3.1"}, "notes": ["A carrier's mass is the harmonic mean over directions.", "The distance to the next band is the least at one k-point, among the states within 0.1 eV of the edge.", "A density-of-states mass gives the effective density of states at 300 K, and can lie under the conductivity mass where a band isn't parabolic.", "Values are capped at 50 mₑ. A heavier mass is only rough, and the interpolation's noise can make it far too light.", "In reality an actinide's 5f bands are much changed by spin–orbit coupling and by correlation, which are left out, so the figures for any edge that is made of them are only a rough guide.", "Coordinates of k are in the reciprocal axes of the conventional cell.", "The remaining notes are on the crystal's structure and ground state.", "Few compounds of Pa have been made, so a missing competing phase is likelier than usual.", "The ground state's two gaps alone don't show whether spin–orbit coupling has inverted the bands.", "Where empty 5f levels set the gap, that in r²SCAN can be far narrower than a hybrid functional's, and we haven't tested it against measurement.", "With spin–orbit coupling a gap in r²SCAN is usually too narrow, unless the bands are inverted, so it needn't be nearer the real one than the gap without."], "caution": "Some of these results are doubtful; see the notes after them.", "values": {"electron_mass_mₑ": 17, "electron_masses_by_direction_mₑ": {"in the ab plane": 11, "along c": "over 50"}, "electron_density_of_states_mass_mₑ": 13, "effective_density_of_conduction_states_at_300_K_per_cm3": 1.2e+21, "conduction_bottom_at": "Γ", "distance_to_the_next_conduction_band_eV": 0.0, "hole_mass_mₑ": 0.58, "hole_masses_by_direction_mₑ": {"in the ab plane": 0.39, "along c": "over 50"}, "hole_density_of_states_mass_mₑ": 1.7, "effective_density_of_valence_states_at_300_K_per_cm3": 5.6e+19, "valence_top_at": "zone-boundary point k = (0, 0, 1)", "distance_to_the_next_valence_band_eV": 0.0}, "structure": {"cell": {"a": 4.461, "c": 27.407}, "sites": [["Ba", "2a", 0, 0, 0], ["Ba", "4e", 0, 0, 0.1928], ["Pa", "4e", 0, 0, 0.4202], ["As", "4e", 0, 0, 0.3187], ["O", "2b", 0, 0, 0.5], ["O", "8g", 0, 0.5, 0.0699]], "relaxed_in": "r²SCAN", "starting_structure": "a calculated one from the Alexandria database"}, "ground_state": {"method": "r²SCAN", "program": "dft", "energy_above_hull_meV_per_atom": 42, "magnetic_order": "none"}, "notes_on_the_results": {"notes": ["The conduction band comes within 0.02 eV of its bottom at the zone-boundary point k = (0, 0, 1) too.", "Electrons, whose edge lies at Γ: 11.2 mₑ in the ab plane and 1500 along c, with a harmonic mean of 16.8. Their band comes within 0.02 eV of that edge at the zone-boundary point k = (0, 0, 1), where the gap counts as direct. Their density-of-states mass, with all bands and valleys, is 12.9 mₑ. At the edge's own wavevector, the next band lies 0.15 eV higher. Among the states within 0.1 eV of the edge, that vertical distance falls to zero.", "Holes, whose edge lies at the zone-boundary point k = (0, 0, 1): 0.39 mₑ in the ab plane and 650 along c, with a harmonic mean of 0.58. Their density-of-states mass, with all bands and valleys, is 1.70 mₑ. Two bands meet at the edge, to within 5 meV.", "With spin–orbit coupling the conduction bottom is at the zone-boundary point k = (0.5, 0.5, 0), so the electrons' masses may differ from these.", "The gap of these bands, 0.68 eV, is well under HSE06's with spin–orbit coupling, 1.24, so their edges may be other states than the real ones, or have other shapes."], "on_the_method": {"known_error": "We have no test on bands as narrow as its electrons', whose masses depend strongly on the functional, and whose real carriers often hop as small polarons."}}, "run_times": {"this_property": ["r²SCAN single point with band energies, 2 runs (12 atoms, 100 k-points): 12 s (bands at 1 k-point) and 24 s (bands at 30 k-points) on 4 vCPUs (Intel Xeon).", "r²SCAN single point with band energies, 5 runs (12 atoms, 100 k-points): from 10 s (bands at 61 k-points) to 29 s (bands at 320 k-points) on 16 vCPUs (Intel Xeon), summing to 83 s.", "BoltzTraP2, band interpolation and Boltzmann transport (12 atoms, 14 bands, 246 irreducible k-points): 22 s on 4 vCPUs (AMD EPYC).", "Together these used 26 vCPU-minutes."]}}